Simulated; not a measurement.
{"formula": "KTmS2", "space_group": "R-3m", "property": "orbital make-up of the electronic states", "method": {"name": "r²SCAN, with Löwdin's projections of the states", "program": "our DFT code", "known_error": "In our tests on 61 crystals, our DFT code and VASP agreed within 0.05 eV on a centre and 1 point on a share nine times in ten, but another choice of orbitals often changes a share by 10 to 60% of itself, and typically moves a centre by 0.1 eV, or by 0.3 for an early metal's d and 0.7 for a metal's p."}, "notes": ["Our DFT code projects the states on free atoms' orbitals, made orthogonal by Löwdin's method, and our own script averages over energy, so counts and shares are approximate.", "A shell's centre is the mean energy of the middle 80% of its filled states, over all its element's atoms, and its marks are the means around their 10% and 90% points. Its count includes its share of the bonds, so a formally empty shell has one too.", "Energies are from the valence-band top, and states are counted down to −17 eV. A shell may have gaps between its marks, so its centre is a mean and needn't be a level. Weight in a distant band can pull a mark far out, and the centre too.", "The shares of the highest filled and the lowest empty state are means over any states that are degenerate with them. Those within 0.3 eV can differ, since a flatter band nearby can outweigh that state.", "The rest of the states lies in shells that aren't named, such as most elements' outer s, or in no orbital, as between the atoms. Most metals' empty p shells aren't projected on, so their neighbours' counts and shares take in part of that weight.", "The d shell of Tm is wide enough to take in part of the neighbours' states, so its weight in the filled states can be too high.", "The remaining notes are on the crystal's structure and ground state.", "Tm is calculated as trivalent, with its 4f electrons held in the core, so their moment and levels are left out. Its PAW file is pslibrary's, regenerated with an added f projector that was set by agreement with VASP.", "Tm's empty 4f level may really lie below the conduction band, and narrow the gap.", "The gap in r²SCAN is usually too narrow, unless a real 4f level lies inside it."], "values": {"filled_shells": {"K 3p": {"electrons_per_atom": 6.0, "centre_eV": -12.91, "lower_mark_eV": -13.1, "upper_mark_eV": -12.6}, "Tm 5d": {"electrons_per_atom": 1.8, "centre_eV": null, "lower_mark_eV": null, "upper_mark_eV": -1.2}, "S 3p": {"electrons_per_atom": 4.9, "centre_eV": -1.54, "lower_mark_eV": -2.7, "upper_mark_eV": -0.5}}, "shares_within_0.3_eV_of_the_valence_band_top_percent": {"S 3p": 96, "Tm 5d": 2, "the rest": 2}, "shares_within_0.3_eV_of_the_conduction_band_bottom_percent": {"Tm 5d": 72, "S 3p": 8, "the rest": 20}, "shares_of_the_highest_filled_state_percent": {"S 3p": 99, "the rest": 1}, "shares_of_the_lowest_empty_state_percent": {"Tm 5d": 73, "S 3p": 7, "the rest": 20}}, "structure": {"cell": {"a": 3.977, "c": 21.913}, "sites": [["K", "3a", 0, 0, 0], ["Tm", "3b", 0, 0, 0.5], ["S", "6c", 0, 0, 0.2333]], "relaxed_in": "r²SCAN", "starting_structure": "a measured one from the Crystallography Open Database"}, "ground_state": {"method": "r²SCAN", "program": "our DFT code", "energy_above_hull_meV_per_atom": 0, "magnetic_order_without_4f_moments": "none"}, "notes_on_the_results": {"notes": ["Part of Tm 5d lies far down, among the s bands, which pull its lower mark down to −11.2 eV, and can pull its centre too, which comes out at −3.11 eV, so neither is given as a value.", "The highest energy at which K 3p holds most of the states is −12.74 eV, and the next band begins 0.65 eV above that."]}, "run_times": {"this_property": ["Our DFT code, r²SCAN single point with density of states (4 atoms, 8×8×8 k-mesh, 16×16×16 k-mesh for the density of states): 20 s on 4 vCPUs (AMD EPYC)."]}}